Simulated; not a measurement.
{"formula": "C42H24N4", "space_group": "P-1", "property": "band gap", "method": {"name": "HSE06, without phonons or spin–orbit coupling, but for the values that name the coupling", "program": "dft", "known_error": ""}, "notes": ["Coordinates of k are in the reciprocal axes of the conventional cell."], "structure": {"cell": {"a": 6.938, "b": 10.853, "c": 11.058, "alpha": 57.24, "beta": 88.97, "gamma": 87.55}, "sites": [["C", "2i", 0.0077, 0.0445, 0.3531], ["C", "2i", 0.0172, 0.0893, 0.2058], ["C", "2i", 0.055, 0.77, 0.9017], ["C", "2i", 0.0734, 0.8566, 0.6109], ["C", "2i", 0.0806, 0.9019, 0.461], ["C", "2i", 0.1001, -0.0069, 0.169], ["C", "2i", 0.1344, 0.6755, 0.8657], ["C", "2i", 0.1442, 0.7189, 0.7219], ["C", "2i", 0.158, 0.8101, 0.4187], ["C", "2i", 0.1676, 0.8548, 0.2746], ["C", "2i", 0.2231, 0.4552, 0.3855], ["C", "2i", 0.2535, 0.428, 0.5204], ["C", "2i", 0.3662, 0.5205, 0.2788], ["C", "2i", 0.4077, 0.009, 0.8305], ["C", "2i", 0.4257, 0.1, 0.5336], ["C", "2i", 0.4315, 0.1411, 0.3937], ["C", "2i", 0.4281, 0.4659, 0.5544], ["C", "2i", 0.4412, 0.2257, 0.101], ["C", "2i", 0.4636, 0.4402, 0.6919], ["C", "2i", 0.487, 0.9146, 0.79], ["C", "2i", 0.4936, 0.9571, 0.6456], ["H", "2i", 0.0452, 0.7377, 1.0132], ["H", "2i", 0.1124, 0.0306, 0.0563], ["H", "2i", 0.0894, 0.4247, 0.3608], ["H", "2i", 0.145, 0.3756, 0.6034], ["H", "2i", 0.1922, 0.5677, 0.9471], ["H", "2i", 0.2147, 0.7015, 0.4984], ["H", "2i", 0.211, 0.6426, 0.6979], ["H", "2i", 0.2326, 0.7811, 0.2464], ["H", "2i", 0.3428, 0.54, 0.1729], ["H", "2i", 0.3682, 0.176, 0.5614], ["H", "2i", 0.3558, 0.3871, 0.775], ["H", "2i", 0.3788, 0.2498, 0.3102], ["N", "2i", 0.3392, 0.0891, 0.8595], ["N", "2i", 0.3777, 0.3418, 0.0173]], "relaxed_in": "r²SCAN+rVV10", "starting_structure": "a measured one from the Crystallography Open Database"}, "values": {"band_gap_eV": 0.85, "gap_type": "indirect, but nearly direct", "valence_top_at": "Γ", "conduction_bottom_at": "zone-boundary point k = (0, 0.5, 0.5)", "least_direct_gap_eV": 0.87, "least_direct_gap_at": "zone-boundary point k = (0, 0.5, 0.5)", "band_gap_with_spin_orbit_eV": 0.85}, "ground_state": {"method": "r²SCAN+rVV10", "program": "dft", "energy_above_hull_meV_per_atom": 234, "band_gap_eV": 0.59, "magnetic_order": "none"}, "notes_on_the_results": {"notes": ["Spin–orbit coupling doesn't change the gap in r²SCAN on this structure, and so is taken not to change HSE06's."]}, "run_times": {"this_property": ["HSE06 single point with band energies (70 atoms, 18 k-points, bands at 6 k-points): 40 s on 32 vCPUs (Intel Xeon).", "r²SCAN single point, 2 runs (70 atoms): 10 s (12 k-points) and 32 s (72 k-points) on 16 vCPUs (Intel Xeon).", "r²SCAN single point with band energies, 2 runs (70 atoms, 36 k-points): 27 s (bands at 14 k-points) and 28 s (bands at 136 k-points) on 16 vCPUs.", "r²SCAN+SOC single point with band energies (70 atoms, 30 k-points, with a search for the band edges over many further k-points): 53 s on 16 vCPUs (Intel Xeon).", "Together these used 61 vCPU-minutes.", "Of these, the runs added for a study of the band edges with spin–orbit coupling (methods run: r²SCAN, r²SCAN+SOC) used 40 vCPU-minutes.", "A calculation may also rest on runs that weren't added for it."]}}